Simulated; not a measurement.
{"formula": "TiCo3", "space_group": "Pm-3m", "property": "core-level shift in X-ray photoemission", "of": {"line": "Ti 2p", "reference": "titanium, in space group 194"}, "method": {"name": "r²SCAN without spin–orbit coupling, with a core electron lifted to the Fermi level on one atom in a supercell of 64 atoms, and the valence electrons relaxed (ΔSCF), with collinear spins in the supercells of both the crystal and the reference. Our own script subtracts the reference crystal's result", "program": "VASP 6.6.1", "known_error": "Our only tests on magnets were ten lines of Fe, Co, Ni, NiO, Co₃Sn₂S₂, CuBi₂O₄ and VN (to which r²SCAN gives moments), of which divalent Cu's lay 1.5 eV below the measured one, and the others from 0.7 below to 0.4 above, while in ionic oxides without moments most lines were about 1 eV too high. Those tests allowed no spin in the references, or in crystals without moments."}, "notes": ["A positive shift is a higher binding energy than the reference's. The initial-state part is from the level's depth in the ground state, and the screening part is positive where the hole is screened less well than in the reference. Satellites, vibrations and surfaces are left out.", "The reference was calculated at its measured structure.", "The remaining notes are on the crystal's structure and ground state.", "r²SCAN puts the magnetic metals Cr, Fe and Co too low in energy beside many of their compounds, so one that has been made can seem unstable, most of all where that element is among its competing phases.", "r²SCAN can give a metal moments that are too large, or that the real one lacks, and can choose the wrong order."], "caution": "The crystal's structure or ground state is in some doubt; see the notes after the results.", "values": {"binding_energy_from_the_fermi_level_eV": 454.09, "binding_energy_shift_eV": 0.29, "initial_state_part_eV": -0.11, "screening_part_eV": 0.4, "counted_from": "the Fermi level", "reference_counted_from": "the Fermi level"}, "structure": {"cell": {"a": 3.587}, "sites": [["Ti", "1a", 0, 0, 0], ["Co", "3c", 0, 0.5, 0.5]], "relaxed_in": "r²SCAN", "starting_structure": "a measured one from the Crystallography Open Database"}, "ground_state": {"method": "r²SCAN", "program": "our DFT code", "energy_above_hull_meV_per_atom": 44, "magnetic_order": "ferrimagnetic"}, "notes_on_the_results": {"notes": ["The spins were started in the crystal's ferrimagnetic order. The calculated moment on Ti, if it is real, would split the line into a multiplet. That is left out, since the level is averaged over both spins, so a spectrum's tallest peak may lie elsewhere. The hole changes its atom's valence moment from 0.6 to 1.6 μB. A real line then has satellites, and this is the energy of its best screened part.", "In the reference, the hole changes its atom's moment from 0.0 to 2.2 μB, which is part of the screening there.", "The level's depth is from the crystal's own cell, and the screening part from two runs of the supercell with the same settings, with the hole and without. There the hole's atom is a species of its own, and the others may have softer PAW files. In the reference, the hole's atom was started with 2 μB, which lasts only with the hole, and the energy with the hole was minimised directly, since mixing can lose that moment. A moment can lower a hole's energy by tenths of an eV, so this shift shouldn't be set beside one that was calculated without spin. No other start or filling of the orbitals was tried. With the hole, the reference's other atoms take moments of up to 0.4 μB, so its energy may depend somewhat on the supercell's size.", "The remaining notes are on the crystal's structure and ground state.", "Learned potentials relaxed some other structures of this formula and put them higher, and DFT didn't calculate them, so one may still be lower."]}, "run_times": {"this_property": ["VASP, r²SCAN ground state with its core levels, 2 runs: 37 s (2 atoms, 6,776 k-points) and 78 s (4 atoms, 4,394 k-points, spin-polarised) on 16 vCPUs.", "VASP, r²SCAN ΔSCF core-level binding energy from a ground state and a core-hole run, 2 runs (spin-polarised): 23 min (64 atoms, 3×3×3 k-mesh) and 47 min (36 atoms, 4×4×4 k-mesh) on 16 vCPUs.", "Together these used 19 vCPU-hours.", "Its runs, timed or not, include those on its reference."]}}